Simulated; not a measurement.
{"formula": "K5SnSb3", "space_group": "P2_1/c", "property": "Mössbauer parameters", "of": {"nucleus": "119Sn"}, "method": {"name": "r²SCAN+rVV10", "program": "dft", "known_error": "In our tests its isomer shifts missed 27 measured ones by 0.12 mm/s on average, and its splittings were typically a quarter off, and too large for tin(II)."}, "notes": ["The parameters are for atoms at rest. Velocities are for the γ ray of 23.87 keV. The splitting has the sign of eQVzz, for the excited level's tabulated quadrupole moment Q of −132 mb (Stone, IAEA, INDC(NDS)-0833, 2021).", "The isomer shift is against CaSnO₃ or SnO₂, from the density at the nucleus by a straight line that is fitted to the measured shifts of 27 sites. How well it ranks similar crystals hasn't been tested.", "Spin–orbit coupling is left out, which can move the gradients at and beside Sn and Sb. In our tests it moved some heavy elements' by next to nothing, and Bi's in Bi₂Se₃ by over half.", "The remaining notes are on the crystal's structure and ground state.", "Without spin–orbit coupling, a narrow gap in r²SCAN+rVV10 of a compound of Sb, Te, Hg or Tl can be too wide as well as too narrow."], "structure": {"cell": {"a": 9.79, "b": 8.614, "c": 18.785, "beta": 121.28}, "sites": [["K", "4e", 0.0014, 0.1787, 0.4214], ["K", "4e", 0.06, 0.5014, 0.7581], ["K", "4e", 0.2895, 0.003, 0.0897], ["K", "4e", 0.3188, 0.1665, 0.741], ["K", "4e", 0.4088, 0.5158, 0.0767], ["Sn", "4e", 0.3372, 0.6439, 0.4126], ["Sb", "4e", 0.0727, 0.74, 0.9194], ["Sb", "4e", 0.3474, 0.7353, 0.2706], ["Sb", "4e", 0.3554, 0.1923, 0.9346]], "relaxed_in": "r²SCAN+rVV10", "starting_structure": "a measured one from the Crystallography Open Database"}, "values": {"sites": {"Sn": {"isomer_shift_mm_per_s": 1.88, "quadrupole_splitting_mm_per_s": 0.51, "Vzz_1e21_V_per_m2": -5.65, "asymmetry": 0.75, "Vzz_axis": "at 30° to its shortest bond (to Sb)"}}}, "ground_state": {"method": "r²SCAN+rVV10", "program": "dft", "energy_above_hull_meV_per_atom": 0, "magnetic_order": "none"}, "notes_on_the_results": {"notes": ["By Löwdin's projections, Sn's valence shell holds 1.39 s and 2.50 p electrons, of which the p orbital along the axis of Vzz holds 0.86 electrons, and the two across it 0.82 each on average. These counts move charge from anions to cations, so they compare only between sites with like neighbours, and to about 0.03 electron. In our tests an imbalance of under 0.2 electron followed the gradient poorly. In a few test crystals an s electron was worth about +3.6 mm/s of shift, and a p electron −0.4."]}, "run_times": {"this_property": ["r²SCAN+rVV10 single point with electric field gradients (36 atoms, 36 k-points): 38 s on 16 vCPUs (AMD EPYC).", "r²SCAN+rVV10 single point (36 atoms, 36 k-points): 87 s on 16 vCPUs (AMD EPYC).", "Together these used 33 vCPU-minutes."]}}